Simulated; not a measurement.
{"formula": "Y2MgGe2", "space_group": "P4/mbm", "property": "surface energy and work function", "of": {"face": "(1 1 0)", "termination": "half a plane of Mg, with Y at 0.74 Å beneath it as cut"}, "method": {"name": "r²SCAN on a slab", "program": "dft", "known_error": "In our r²SCAN tests, work functions were 0.2 eV too low on average and up to 0.7 (37 faces of 16 crystals), and five elements' mean surface energies within 21% of measurement; compounds' are untested."}, "notes": ["The surface stress is rough: in our test on one face of a metal, it went from 0.8 to 1.9 N/m with the mesh and the thickness.", "The cut leaves half of one plane on each side, and a face that ends in a whole plane can have very different values.", "The cut breaks 18.4 Y–Mg (3.41 Å), 9.2 Mg–Ge (2.88 Å) and 9.2 Y–Ge (2.95 Å) bonds per nm², for the two new faces together.", "The slab is bare and stoichiometric. A learned potential (PET-OMat) chose its cut and starting positions, from which r²SCAN relaxed it. A reconstruction may have been missed, and no other thickness was tried."], "values": {"surface_energy_J_per_m2": 1.4, "work_function_eV": 3.38, "tensile_surface_stress_averaged_over_directions_N_per_m": 0.9, "outer_atoms_move_out_from_slab_middle_A": {"Mg": -0.1}}, "structure": {"cell": {"a": 7.264, "c": 4.242}, "sites": [["Y", "4g", 0.1781, 0.6781, 0], ["Mg", "2b", 0, 0, 0.5], ["Ge", "4h", 0.3775, 0.8775, 0.5]], "relaxed_in": "r²SCAN", "starting_structure": "a calculated one from the Materials Project", "slab": {"atoms": 30, "thickness_A": 15.4, "surface_cell": {"a": 4.24, "b": 10.27, "gamma": 90.0}}}, "ground_state": {"method": "r²SCAN", "program": "dft", "energy_above_hull_meV_per_atom": 0, "magnetic_order": "none"}, "notes_on_the_results": {"notes": ["Another cut of this face gives 1.46 J/m², as the mean of its two sides."]}, "run_times": {"this_property": ["The learned potential PET-OMat, first guess at the structure, which DFT may not use (10 atoms): 14 s on 4 vCPUs (AMD EPYC).", "The learned potential PET-OMat, screening and relaxations of candidate slabs, 4 runs (at most 112 atoms): from 27 s (1 face) to 2.5 min (12 faces) on 16 vCPUs, summing to 4.0 min.", "r²SCAN relaxation in a fixed cell, 2 runs (cell with vacuum): 92 s (20 atoms, 45 k-points, 4 steps) and 2.0 min (30 atoms, 36 k-points, 5 steps) on 4 vCPUs.", "r²SCAN relaxation in a fixed cell (40 atoms, 27 k-points, cell with vacuum, 4 steps): 4 s on one H100 GPU.", "r²SCAN relaxation in a fixed cell, 2 runs (30 atoms, cell with vacuum, 6 steps): 35 s (25 k-points) and 1.8 min (36 k-points) on 16 vCPUs (Intel Xeon).", "r²SCAN single point, 6 runs: from 23 s (10 atoms, 936 k-points) to 9.4 min (40 atoms, 52 k-points, cell with vacuum) on 4 vCPUs, summing to 24 min.", "r²SCAN single point, 3 runs: from 9 s (10 atoms, 1,024 k-points) to 68 s (30 atoms, 78 k-points, cell with vacuum) on 16 vCPUs (Intel Xeon), summing to 1.9 min.", "Together these used 4.1 vCPU-hours and 4 s of an H100.", "These runs were for 5 cuts of its faces together."]}}